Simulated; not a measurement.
{"formula": "HfRh4Al3", "space_group": "R-3m", "property": "relaxed structure and formation energy", "method": {"name": "r²SCAN", "program": "dft", "known_error": "On alloys and other crystals with few anions or none in our tests, it missed measured formation enthalpies by 0.05 eV per atom and volumes by 1.5% on average. Its competing phases and elements may have used any of our builds. Put on one zero, their energies agreed within 0.13 meV per atom in nine of ten, but about one magnetic run in fifty ended in another state."}, "notes": ["A learned potential took the relaxation's first steps, and DFT finished it. No distortion of lower symmetry was looked for, except any that an order of spins or orbitals brings, so the crystal may be unstable against one.", "The values with spin–orbit coupling rest on a further run, with no atom moved. All the others leave it out.", "The hull is built from a list of measured and predicted phases of these elements, in the same method. Most of those were relaxed by a learned potential and then loosely by DFT, which in a few left the potential's cell as it was.", "In our tests the cohesive energies of 22 transition metals missed by 0.4 eV per atom on average, and a compound carries its elements' errors in proportion.", "The states at the Fermi level are averaged over about 0.1 eV.", "A label such as Rh1 counts that element's sites, in the structure's order.", "The formation energy is relative to hcp Hf, fcc Rh and fcc Al.", "Our list of phases has no other structure of this formula, so none was compared."], "values": {"formation_energy_eV_per_atom": -1.095, "energy_above_hull_meV_per_atom": 35, "cohesive_energy_eV_per_atom": 5.96, "band_gap_eV": 0.0, "states_at_fermi_level_per_eV_per_atom": 0.48, "unenhanced_sommerfeld_coefficient_mJ_per_K2_per_mol_of_atoms": 1.14, "density_g_per_cm3": 9.74, "volume_Å3_per_atom": 14.3, "magnetic_order": "none", "formation_energy_with_spin_orbit_eV_per_atom": -1.095, "band_gap_with_spin_orbit_eV": 0.0, "states_at_fermi_level_with_spin_orbit_per_eV_per_atom": 0.48, "dimensions_of_bonding": 3, "is_polar": false, "nearest_neighbours_Å": {"Rh–Al": 2.55, "Hf–Rh": 2.68}, "neighbours": {"Hf": "8 Rh (6 at 2.68 and 2 at 2.70 Å) and 6 Al at 3.09 Å", "Rh1": "7 Al (1 at 2.56, 3 at 2.63 and 3 at 2.64 Å), 1 Hf at 2.70 Å and 6 Rh (3 at 3.01 and 3 at 3.03 Å)", "Rh2": "5 Al (1 at 2.55, 3 at 2.63 and 1 at 2.81 Å), 3 Hf at 2.68 Å and 3 Rh at 3.03 Å", "Al1": "8 Rh (2 at 2.55 and 6 at 2.63 Å) and 6 Al at 3.03 Å", "Al2": "8 Rh at 2.56 to 2.81 Å, 3 Al at 3.03 Å and 3 Hf at 3.09 Å"}, "lowest_mixture_of_other_formulas": [{"formula": "RhAl", "space_group": "Pm-3m", "share_of_atoms": 0.5, "formation_energy_eV_per_atom": -1.167, "structure_is_from": "the Materials Project"}, {"formula": "Rh2HfAl", "space_group": "I4/mmm", "share_of_atoms": 0.5, "formation_energy_eV_per_atom": -1.094, "structure_is_from": "OQMD"}], "energy_above_that_mixture_meV_per_atom": 35}, "structure": {"cell": {"a": 4.319, "c": 21.245}, "sites": [["Hf", "3a", 0, 0, 0], ["Rh", "6c", 0, 0, 0.1271], ["Rh", "6c", 0, 0, 0.3798], ["Al", "3b", 0, 0, 0.5], ["Al", "6c", 0, 0, 0.2475]], "relaxed_in": "r²SCAN", "before_relaxation": {"source": "a calculated one from the Alexandria database", "space_group": "R-3m", "cell": {"a": 4.348, "c": 21.415}, "sites": [["Hf", "3a", 0, 0, 0], ["Rh", "6c", 0, 0, 0.1271], ["Rh", "6c", 0, 0, 0.3795], ["Al", "3b", 0, 0, 0.5], ["Al", "6c", 0, 0, 0.2478]]}}, "notes_on_the_results": {"notes": ["No lower state came from starting with parallel or opposed spins."]}, "run_times": {"relaxation_and_ground_state": ["The learned potential PET-MAD, first guess at the structure, which DFT may not use (8 atoms): 16 s on 4 vCPUs (AMD EPYC).", "r²SCAN single point, 11 runs: from 6 s (8 atoms, 256 k-points, light settings) to 16 s (16 atoms, 128 k-points, spin-polarised, light settings) on 4 vCPUs (AMD EPYC), summing to 2.1 min.", "r²SCAN relaxation (8 atoms, 392 k-points, 5 steps): 7 s on 16 vCPUs (AMD EPYC).", "r²SCAN single point with band energies (8 atoms, 500 k-points, bands at 213 k-points): 6 s on 16 vCPUs (AMD EPYC).", "r²SCAN single point with density of states (8 atoms, 196 k-points, 1,568-point k-mesh for the density of states): 11 s on 4 vCPUs (AMD EPYC).", "r²SCAN+SOC single point with density of states (8 atoms, 196 k-points, 1,568-point k-mesh for the density of states): 16 s on 16 vCPUs (AMD EPYC).", "Together these used 18 vCPU-minutes."]}}